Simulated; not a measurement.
{"property": "core-level binding energies and their shifts (XPS)", "surface": "amorphous HfO₂ with 6.7 OH per nm²", "species": "Hacac (acetylacetone (enol)), adsorbed whole. 1 of its O is bonded to 1 Hf of the surface.", "structure_from": "r²SCAN+rVV10 in our DFT code relaxed it, after a search with a learned potential. It's the lowest structure found in which the adsorbate stays whole, and its reactions, which may lead lower, weren't searched for. In that functional it lies at -1.41 eV from the clean slab and the free adsorbate.", "series": ["Core levels after adsorption of the β-diketones on amorphous HfO₂ with 6.7 OH per nm², changing the end groups", "Core levels after adsorption of Hacac on hydroxylated amorphous oxides, changing the oxide", "Core levels after adsorption of Hacac on hydroxylated HfO₂, changing its form and face", "Core levels after adsorption of Hacac on amorphous HfO₂, changing how the surface is ended"], "slab": "The slab was cut from a glass that the learned potential PET-MAD-S 1.6 quenched from the melt, and that r²SCAN+rVV10 relaxed to zero stress. Its lower part is held, and carries three split water molecules. That potential placed the water, and annealed the slab, and r²SCAN+rVV10 then chose among several forms. Here its cell has 65 O, 28 Hf, 22 H and 5 C in all, on 1.19 nm², which makes 0.84 of the added species per nm². This is one patch of 1.2 nm² of one glass, whose sites differ from each other and from other patches'.", "definition": "A binding energy is the energy that takes one electron out of that atom's core shell, with the other electrons relaxed and the nuclei held, as in the main line of an X-ray photoelectron spectrum (XPS). It counts from the clean face's vacuum level, with the substrate's own lines held where they are on the clean face, as spectra are aligned in practice. A measured spectrum counts from the sample's Fermi level, and so lies several eV lower, so it's the distances between the lines here, the substrate's included, that compare with one. A shift is this line less the other, so that a positive one is a higher binding energy. Its initial-state part is the change in the depth of the shell's Kohn–Sham level without a hole, and its final-state part is the rest, which is negative where the hole is better screened. Satellites, multiplets and vibrations are left out.", "method": "Plane-wave PAW DFT in VASP 6.6.1, in r²SCAN, HSE06 and PBEsol, all on that one structure, with a cutoff of 450 eV, real-space projectors, Gaussian smearing of 0.05 eV, the Γ point, and the Coulomb kernel cut off across the vacuum. The PAW files are O, Hf_sv_GW, H and C. Each energy is the difference of two self-consistent total energies, with and without the hole (ΔSCF). The hole is spherical and has no spin, and the rest of the core is frozen. The runs have no spin. The electron leaves the slab. Our own classical correction turns the thin slab, with a hole in every cell, into a thick solid with one hole. It treats the hole as a charge in a layered dielectric (after Komsa and Pasquarello, Phys. Rev. Lett. 110, 095505, 2013), whose permittivity is the slab's own answer to a field in r²SCAN. With a hole the bands' fillings are held, with few or no empty bands, so VASP's warnings of too few bands and of their order are expected. The energy is minimised until a step gains under 3 meV, or for at most 16 steps (twice, if those still gain over 30), in PBEsol from the ground state's orbitals, and then in each other functional from the last one's. That aims at the state which grows out of the ground state, though where the hole pulls an empty level down, electrons can drift into it. Charges are Bader's, from critic2, and count the hole's own. They're only a rough guide to a shift, since a hole makes its atom's basin swell, and the border between two atoms of one element moves easily. So a species' gain of Bader electrons overstates what the hole draws from the slab, most of all where its atom is bonded to the surface. A bond here is a distance within about 0.4 Å of the sum of two covalent radii.", "scale": "The calculation gives only differences, so each functional is made to match one measured line of each element, which no shift depends on: O 1s at 539.9 eV in H2O gas (as given by Ozaki et al., 2016); C 1s at 290.84 eV in CH4 gas (as given by Wang and Chong, 2025); Hf 4f7/2 at 14.2 eV from the Fermi level in hafnium (as given by the X-Ray Data Booklet), with HSE06 made to match r²SCAN on HfCl4 gas instead. ", "known_errors": "Our lab check was on OH, water and small molecules on oxides, half of them on TiO₂. r²SCAN missed 14 measured shifts between two lines of one element in one sample by 0.30 eV on average, or 11% of their mean size (HSE06 by 0.31 eV and PBEsol by 0.29 eV), and by 1.1 at most, and had the right sign in 14 of the 14 of 0.2 eV or more. It missed 4 distances between lines of unlike elements by 0.34 eV on average, or 0.16% (HSE06 by 0.26 eV and PBEsol by 0.53 eV), and by 0.5 at most. That met our own marks. It had no case like this one, with such a species on this sort of substrate, so these values' errors may be larger. A transition metal's own line in a compound is less sure: r²SCAN missed 6 measured shifts of Ti, Cr, Fe and Co between gases by 0.45 eV on average, or 18% (HSE06 by 0.30 eV). The scale of Hf is set in a metallic crystal, and carries over to other materials less well. On such scales r²SCAN's binding energies of gases were off from measurements by -0.1 to +0.1 eV for Sn, -1.2 to -0.3 eV for Ti, -1.1 to -0.3 eV for Cr, +0.3 to +0.4 eV for Fe and +0.2 to +0.9 eV for Co (at most 0.3%), and no other element was tested. A distance between such a line and another element's has that error too, and shifts between like compounds should be surer. On the molecules by which we chose the PAW files, r²SCAN's shifts differed on average from those of all-electron PySCF, whose whole core relaxes, by 0.03 eV for O (2%; 8 molecules; 0.05 eV in the final-state part alone), 0.05 eV for C (1%; 10 molecules; 0.03 eV in the final-state part alone) and 0.04 eV for Hf (2%; 3 molecules; 0.25 eV in the final-state part alone). In tests on a few insulators and semiconductors, a line moved by 0.03 eV on average and 0.16 at most with the holes twice as far apart, at the same coverage (21 holes, in PBEsol); by 0.03 eV on average and 0.10 at most with a thicker slab (9 holes, in PBEsol); by 0.01 eV on average and 0.08 at most with a finer k-mesh (15 holes, in PBEsol); by 0.03 eV on average and 0.13 at most with a cutoff of 600 eV and exact projectors (9 holes, in r²SCAN). Between our thin slabs of one compound, the distance of the substrate's own lines from each other varies by up to about 0.4 eV (0.7 in SrTiO₃). No shift of a surface species from a free molecule was checked against measurements, and such a one also has the error of the face's vacuum level. The lines are for this coverage, and include the field of the species in the other cells. In three PBEsol tests outside metals, a quarter of the coverage moved a line by 0.14 to 0.37 eV, or 14 to 27% of the species' change to the vacuum level. A line also depends on its structure: bonds 0.02 Å shorter moved one molecule's Hf 4f by 0.22 eV.", "substrate": {"about": "Its own lines are of a hole on one atom near the clean slab's middle, which is only 6 Å under its outermost atoms, moved by their initial-state shifts to the mean of that element's atoms there.", "binding_energy_eV": {"Hf 4f7/2": {"r²SCAN": 20.53, "HSE06": 20.5, "PBEsol": 20.19}, "O 1s": {"r²SCAN": 534.35, "HSE06": 534.35, "PBEsol": 534.51}}, "standard_deviation_of_those_atoms'_levels_in_r²SCAN_eV": {"Hf": 0.2, "O": 0.3}, "electronic_permittivity_in_the_slab's_middle_in_r²SCAN": 4.4, "change_of_the_vacuum_level_from_the_clean_face's_in_r²SCAN_eV": -0.46}, "lines": [{"line": "O 1s", "atom": "O1", "which_is": "O in Hacac, bonded to C, and to Hf of the surface", "atoms_like_it_with_itself": 1, "bond_lengths_ang": {"C": [1.27], "surface Hf": [2.37]}, "hydrogen_bonds": ["accepted from O, 1.75 Å from the H"], "height_over_the_clean_face's_outermost_heavy_atom_ang": -1.4, "binding_energy_eV": {"r²SCAN": 536.91, "HSE06": 536.9, "PBEsol": 536.92}, "shifts": [{"from": "the substrate's own line", "eV": {"r²SCAN": 2.57, "HSE06": 2.56, "PBEsol": 2.41}, "initial-state_part_in_r²SCAN_eV": 1.86, "final-state_part_in_r²SCAN_eV": 0.71}, {"from": "free Hacac's O bonded to C", "eV": {"r²SCAN": -0.3, "HSE06": -0.28, "PBEsol": -0.41}, "initial-state_part_in_r²SCAN_eV": 1.02, "final-state_part_in_r²SCAN_eV": -1.32}], "in_r²SCAN": {"bader_charge_without_and_with_the_hole_e": [-1.24, -0.75], "species'_gain_of_bader_electrons_with_the_hole": 0.13, "correction_for_the_hole's_images_already_included_eV": 2.7}}, {"line": "C 1s", "atom": "C2", "which_is": "C in Hacac, bonded to O and 2 C", "atoms_like_it_with_itself": 2, "bond_lengths_ang": {"O": [1.27], "C": [1.42, 1.49]}, "height_over_the_clean_face's_outermost_heavy_atom_ang": -0.7, "rerun": "So r²SCAN and HSE06 were run again from r²SCAN's own ground state, which stops sooner, with less of that transfer, and those are the values here. Where a transfer is real, the first value may be the better one. PBEsol's correction for the images takes the new dipole too. At first r²SCAN gave 292.09 eV.", "doubt": "Its energy was slow to settle, probably as electrons drifted into a level that the hole pulls down. So every functional's value may include some or all of that transfer, and a measured line may be split, or lie higher. ", "binding_energy_eV": {"r²SCAN": 292.3, "HSE06": 292.59, "PBEsol": 292.12}, "shifts": [{"from": "free Hacac's C bonded to O and 2 C (the mean of 2 such atoms, at 292.87 eV in r²SCAN)", "eV": {"r²SCAN": -0.57, "HSE06": -0.45, "PBEsol": -0.73}, "initial-state_part_in_r²SCAN_eV": 0.78, "final-state_part_in_r²SCAN_eV": -1.35}], "in_r²SCAN": {"bader_charge_without_and_with_the_hole_e": [0.8, -0.28], "species'_gain_of_bader_electrons_with_the_hole": 0.23, "correction_for_the_hole's_images_already_included_eV": 2.7}}, {"line": "O 1s", "atom": "O3", "which_is": "O in Hacac, bonded to H and C", "atoms_like_it_with_itself": 1, "bond_lengths_ang": {"H": [0.99], "C": [1.32]}, "hydrogen_bonds": ["donated to O, 1.75 Å from the H"], "height_over_the_clean_face's_outermost_heavy_atom_ang": -0.8, "binding_energy_eV": {"r²SCAN": 538.58, "HSE06": 538.58, "PBEsol": 538.48}, "shifts": [{"from": "the substrate's own line", "eV": {"r²SCAN": 4.23, "HSE06": 4.23, "PBEsol": 3.96}, "initial-state_part_in_r²SCAN_eV": 2.94, "final-state_part_in_r²SCAN_eV": 1.29}, {"from": "free Hacac's O bonded to H and C", "eV": {"r²SCAN": -0.11, "HSE06": -0.08, "PBEsol": -0.24}, "initial-state_part_in_r²SCAN_eV": 1.03, "final-state_part_in_r²SCAN_eV": -1.14}], "in_r²SCAN": {"bader_charge_without_and_with_the_hole_e": [-1.23, -0.79], "species'_gain_of_bader_electrons_with_the_hole": 0.11, "correction_for_the_hole's_images_already_included_eV": 2.75}}, {"line": "C 1s", "atom": "C4", "which_is": "C in Hacac, bonded to 3 H and C", "atoms_like_it_with_itself": 2, "bond_lengths_ang": {"H": [1.09, 1.09, 1.1], "C": [1.49]}, "height_over_the_clean_face's_outermost_heavy_atom_ang": -0.4, "binding_energy_eV": {"r²SCAN": 289.95, "HSE06": 290.03, "PBEsol": 289.86}, "shifts": [{"from": "free Hacac's C bonded to 3 H and C (the one at 290.88 eV in r²SCAN, 1.50 Å from its heavy neighbour)", "eV": {"r²SCAN": -0.93, "HSE06": -0.91, "PBEsol": -1.03}, "initial-state_part_in_r²SCAN_eV": 0.27, "final-state_part_in_r²SCAN_eV": -1.2}], "in_r²SCAN": {"bader_charge_without_and_with_the_hole_e": [0.01, -1.13], "species'_gain_of_bader_electrons_with_the_hole": 0.09, "range_of_the_like_atoms'_initial-state_shifts_from_this_one_eV": [0.0, 0.31], "correction_for_the_hole's_images_already_included_eV": 2.78}}, {"line": "C 1s", "atom": "C5", "which_is": "C in Hacac, bonded to H and 2 C", "atoms_like_it_with_itself": 1, "bond_lengths_ang": {"H": [1.08], "C": [1.37, 1.42]}, "height_over_the_clean_face's_outermost_heavy_atom_ang": -0.1, "binding_energy_eV": {"r²SCAN": 289.67, "HSE06": 289.72, "PBEsol": 289.66}, "shifts": [{"from": "free Hacac's C bonded to H and 2 C", "eV": {"r²SCAN": -0.47, "HSE06": -0.44, "PBEsol": -0.58}, "initial-state_part_in_r²SCAN_eV": 0.65, "final-state_part_in_r²SCAN_eV": -1.12}], "in_r²SCAN": {"bader_charge_without_and_with_the_hole_e": [0.06, -1.23], "species'_gain_of_bader_electrons_with_the_hole": 0.11, "correction_for_the_hole's_images_already_included_eV": 2.8}}, {"line": "Hf 4f7/2", "atom": "Hf6", "which_is": "surface Hf bonded to 6 O, and to O of the species", "atoms_like_it_with_itself": 1, "bond_lengths_ang": {"O": [2.01, 2.07, 2.07, 2.11, 2.21, 2.29], "species O": [2.37]}, "height_over_the_clean_face's_outermost_heavy_atom_ang": -3.2, "binding_energy_eV": {"r²SCAN": 20.85, "HSE06": 20.84, "PBEsol": 20.49}, "shifts": [{"from": "the substrate's own line", "eV": {"r²SCAN": 0.32, "HSE06": 0.34, "PBEsol": 0.3}, "initial-state_part_in_r²SCAN_eV": 0.24, "final-state_part_in_r²SCAN_eV": 0.08}], "in_r²SCAN": {"bader_charge_without_and_with_the_hole_e": [2.64, 2.79], "correction_for_the_hole's_images_already_included_eV": 2.41}}], "agreement_of_the_functionals": {"shifts_whose_sign_they_agree_on": 7, "shifts_whose_sign_they_disagree_on": 0, "other_shifts_within_0.1_eV_of_zero_in_one_or_more": 1, "their_mean_span": "0.16 eV, or 14% of the shifts' mean size"}, "clean_face's_top_atoms'_binding_energies_in_r²SCAN_eV": ["O bonded to H and 2 Hf, 2.6 Å deep: 535.39", "O bonded to H and 2 Hf, 1.3 Å deep: 536.52", "Hf bonded to 6 O, 3.3 Å deep: 20.79", "O bonded to H and Hf, 1.5 Å deep: 535.20", "Hf bonded to 7 O, 3.3 Å deep: 20.74", "O bonded to 3 Hf, 3.4 Å deep: 534.43", "O bonded to 4 Hf, 3.5 Å deep: 533.94", "O bonded to 4 Hf, 3.2 Å deep: 534.44"], "structure": {"about": "In Å, with z along the outward normal. The atoms with lines are numbered, and the rest of the species and the slab's nearest atoms follow.", "cell_ang": [[11.045, 0.0, 0.0], [-0.301, 10.819, 0.0], [0.0, 0.0, 24.0]], "atoms": ["O1 0.00 0.00 0.00", "C2 1.05 0.15 0.70", "O3 -0.62 2.48 0.55", "C4 1.97 -0.99 0.96", "C5 1.38 1.42 1.24", "Hf6 -0.70 -1.30 -1.85", "C 0.56 2.52 1.14", "C 0.90 3.86 1.68", "H 2.49 -0.86 1.91", "H 2.72 -1.03 0.16", "H 1.43 -1.94 0.94", "H 2.31 1.52 1.79", "H 0.06 4.28 2.22", "H 1.78 3.82 2.32", "H 1.11 4.53 0.84", "H -0.72 1.59 0.12", "O -1.66 -1.83 -3.54", "O 0.21 0.24 -2.89", "O 1.31 -1.79 -1.75", "O -2.23 -1.68 -0.45", "O -2.08 0.42 -1.96", "O -0.39 -3.54 -2.23", "O 1.13 -5.47 -1.46", "H -6.98 2.75 0.48", "O 3.94 -0.25 -2.00", "H -5.81 -1.66 0.36", "H -2.34 -2.62 -0.20", "H -2.84 3.70 1.71", "H -3.22 1.35 1.39", "O -3.61 1.32 0.52", "O -0.36 3.22 -2.31", "O -6.32 2.13 0.17", "O -7.91 3.58 -1.26", "O 3.68 -3.68 -1.23", "O -2.79 3.84 -1.28", "O -5.24 -1.65 -0.40", "Hf 2.14 -0.41 -3.13", "Hf -3.72 -0.16 -1.01", "Hf -0.97 -3.58 -4.33", "Hf -1.17 1.65 -3.49"]}, "run_times": ["the ground state of a slab in VASP, in PBEsol and then r²SCAN and then HSE06, with its answer to a field (120 atoms): 2,145 s on 16 vCPUs (Intel Xeon).", "a core hole of a slab in VASP, in PBEsol and then r²SCAN and then HSE06, 6 runs (120 atoms): 1,344 to 1,984 s each on 16 vCPUs (AMD EPYC, Intel Xeon).", "a core hole of a slab in VASP, in r²SCAN and then HSE06 (120 atoms): 1,497 s on 16 vCPUs (AMD EPYC)."]}